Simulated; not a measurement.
{"formula": "Co3Se8", "space_group": "R-3", "property": "magnetocrystalline anisotropy and orbital moments", "method": {"name": "r²SCAN with spin–orbit coupling, in the projected form, by second variation, summed by tetrahedra, without the spins' canting", "program": "dft", "known_error": "On 20 ferromagnetic metals in our tests, given their measured structures and orders, it had the measured easy direction for 16 and the anisotropy constant within a factor of two for 10, but another order can reverse its sign. r²SCAN has no unique form for spins that can tilt. On 60 random magnets with small cells, in the DFT code but with smearing, older PAW data and coarser k-meshes, the spin–orbit part in its multicollinear form, which we trust less, differed from the projected form's by a median of 21%, and had the other sign for 6."}, "notes": ["The anisotropy is for 0 K, and includes the dipolar energy. We haven't tested the orbital moments against measurements.", "An element's sites are numbered as they come in the structure.", "The remaining notes are on the crystal's structure and ground state.", "Without a U, r²SCAN can turn an insulating sulfide or selenide with moments into a metal, as r²SCAN did GaV₄S₈ in our tests, though most such metals had no gap in HSE06 either.", "r²SCAN can give a metal moments that are too large, or that the real one lacks, and can choose the wrong order."], "values": {"anisotropy_constant_MJ_per_m3": -0.097, "anisotropy_energy_meV_per_magnetic_atom": -0.04, "easy_plane_at_right_angles_to": "c", "direction_is_clear_of_the_k_point_error": true, "spin_magnetisation_T": 0.06, "orbital_moments_μB": {"spins along c": {"Co": 0.024, "Se1": 0.005, "Se2": 0.002}, "spins along a": {"Co": 0.021, "Se1": 0.002, "Se2": 0.004}}}, "structure": {"cell": {"a": 8.32, "c": 9.986}, "sites": [["Co", "9d", 0.5, 0, 0.5], ["Se", "6c", 0, 0, 0.123], ["Se", "18f", 0.0088, 0.2601, 0.3715]], "relaxed_in": "r²SCAN", "starting_structure": "a calculated one, made by putting other elements into a structure from the Materials Project or the Crystallography Open Database and relaxing it with the learned potential PET-OMat"}, "ground_state": {"method": "r²SCAN", "program": "dft", "energy_above_hull_meV_per_atom": 11, "magnetic_order": "ferromagnetic"}, "notes_on_the_results": {"notes": ["Spin–orbit coupling is added to the collinear state by second variation. In r²SCAN the spin moments within atomic spheres are Co 0.54, Se1 −0.04, Se2 −0.05 μB.", "The spins lie in the plane at right angles to c. Along c they cost 0.040 meV per magnetic atom more, so K = −0.097 MJ/m³, to within about 0.002 from the k-points and how they are summed.", "In meV per magnetic atom, the energy along a less that along c is made of −0.0395 from spin–orbit coupling in second variation with smearing, −0.0008 from removing the smearing and −0.0002 from the dipolar fields between the atoms (without a sample's shape). Half the change in each element's spin–orbit energy is Co +0.0019, Se −0.0391. That splits what two elements cause together equally between them, and would add up to the first part if second order were exact.", "Orbital moments are means over a site's atoms, projected on orthogonalised (Löwdin) atomic orbitals, in second variation, and positive where parallel to the atom's spin.", "The anisotropy field 2|K|/M would be 4.2 T, but no field, magnetic hardness or energy product is given as a value where μ₀M is under 0.2 T.", "The dipolar part is summed over the spin density of the run without spin–orbit coupling. It leaves out each atom's field on itself, taking an atom to be all the points that lie nearest to it.", "In its projected form, r²SCAN sees the spin density only along the direction that is being tested, so a tilt of the spins away from that direction has no exchange field. Symmetry lets the spins cant when they lie along some of these directions. The projected form leaves out the energy of that canting, which can exceed the whole anisotropy, and reverse its sign.", "The finest k-mesh has 2,048 points. The directions' energies are summed on it by tetrahedra, which have no smearing but converge more slowly with the k-mesh. The density, the spin and orbital moments and the elements' shares have a Gaussian smearing of 0.1 eV. The PAW data and the cutoff, of 561 eV, are the defaults of the DFT code."]}, "run_times": {"this_property": ["r²SCAN single point (11 atoms, 256 k-points, spin-polarised): 24 s on 8 vCPUs (Intel Xeon).", "NumPy and SciPy, dipolar sum over the spin density: 6 s on 8 vCPUs (Intel Xeon).", "r²SCAN single point with force-theorem magnetic anisotropy, continued from the converged state (11 atoms, 256 k-points, 2,048-point k-mesh for the non-self-consistent bands, spin-polarised): 3.9 min on 8 vCPUs (Intel Xeon).", "Together these used 35 vCPU-minutes."]}}